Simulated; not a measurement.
{"formula": "Y4Ni2C5", "space_group": "Pmm2", "property": "orbital make-up of the electronic states", "method": {"name": "r²SCAN, with Löwdin's projections of the states", "program": "our DFT code", "known_error": "In our tests on 61 crystals, our DFT code and VASP agreed within 0.05 eV on a centre and 1 point on a share nine times in ten, but another choice of orbitals often changes a share by 10 to 60% of itself, and typically moves a centre by 0.1 eV, or by 0.3 for an early metal's d and 0.7 for a metal's p."}, "notes": ["Our DFT code projects the states on free atoms' orbitals, made orthogonal by Löwdin's method, and our own script averages over energy, so counts and shares are approximate.", "A shell's centre is the mean energy of the middle 80% of its filled states, over all its element's atoms, and its marks are the means around their 10% and 90% points. Its count includes its share of the bonds, so a formally empty shell has one too.", "Energies are from the Fermi level, and states are counted down to −12 eV, or −17 for Y 4d and C 2p. A shell may have gaps between its marks, so its centre is a mean and needn't be a level. Weight in a distant band can pull a mark far out, and the centre too.", "Densities of states are of both spins, and are converged to about 5%, except beside narrow peaks and in dips. Those at the Fermi level are averaged over about 0.1 eV, so beside a steep edge they take in its tail.", "The rest of the states lies in shells that aren't named, such as most elements' outer s, or in no orbital, as between the atoms. Most metals' empty p shells aren't projected on, so their neighbours' counts and shares take in part of that weight.", "The d shell of Y is wide enough to take in part of the neighbours' states, so its weight in the filled states and at the Fermi level can be too high."], "values": {"filled_shells": {"Y 4d": {"electrons_per_atom": 2.0, "centre_eV": -3.1, "lower_mark_eV": -8.8, "upper_mark_eV": -0.7}, "Ni 3d": {"electrons_per_atom": 8.7, "centre_eV": -2.51, "lower_mark_eV": -4.4, "upper_mark_eV": -1.5}, "C 2p": {"electrons_per_atom": 3.3, "centre_eV": -4.3, "lower_mark_eV": -9.0, "upper_mark_eV": -1.2}}, "states_at_the_fermi_level_per_eV_per_atom": 0.24, "mean_states_per_eV_per_atom_in_ranges_from_the_fermi_level": {"−1.5 to 0 eV": 0.42, "−0.3 to 0 eV": 0.23, "0 to 0.3 eV": 0.25, "0 to 1.5 eV": 0.39}, "shares_at_the_fermi_level_percent": {"Y 4d": 49, "C 2p": 29, "Ni 3d": 15, "the rest": 7}, "states_at_the_fermi_level_per_eV_per_atom_of_its_element": {"Y 4d": 0.32, "Ni 3d": 0.2, "C 2p": 0.15}}, "structure": {"cell": {"a": 3.647, "b": 11.623, "c": 3.682}, "sites": [["Y", "1a", 0, 0, 0], ["Y", "1d", 0.5, 0.5, 0.2069], ["Y", "2g", 0, 0.2955, 0.7036], ["Ni", "2h", 0.5, 0.1161, 0.509], ["C", "1b", 0, 0.5, 0.7117], ["C", "2h", 0.5, 0.1663, 0.0107], ["C", "2h", 0.5, 0.2679, 0.2074]], "relaxed_in": "r²SCAN", "starting_structure": "a calculated one, made by putting other elements into a structure from the Materials Project or the Crystallography Open Database and relaxing it with the learned potential PET-OMat"}, "ground_state": {"method": "r²SCAN", "program": "our DFT code", "energy_above_hull_meV_per_atom": 0, "magnetic_order": "none"}, "notes_on_the_results": {"notes": ["Within 1.5 eV of the Fermi level the density of states, per eV and atom and averaged over about 0.1 eV, is highest (1.19) at the lower end of that range. Within 1.5 eV of the Fermi level it is lowest (0.21) at −0.60 eV."]}, "run_times": {"this_property": ["Our DFT code, r²SCAN single point with density of states (11 atoms, 300 k-points, 1,944-point k-mesh for the density of states): 43 s on 16 vCPUs (AMD EPYC)."]}}